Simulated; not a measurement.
{"formula": "Sr2Te2S5", "space_group": "P-1", "property": "electric field gradients and quadrupole couplings", "method": {"name": "r²SCAN+rVV10", "program": "dft", "known_error": "In our tests on 74 crystals, 83 quadrupole couplings of various elements lay typically 10% from the measured ones, and within 25% four times in five, though small ones can be far off."}, "notes": ["The gradients are for atoms at rest. Vzz is the tensor's principal value of largest size. A coupling is the size of eQVzz/h, for the isotope's tabulated quadrupole moment Q (Stone, IAEA, INDC(NDS)-0833, 2021). A site's number counts its element's sites in the structure's order.", "Spin–orbit coupling is left out, which can move the gradients at and beside Te. In our tests it moved some heavy elements' by next to nothing, and Bi's in Bi₂Se₃ by over half.", "The remaining notes are on the crystal's structure and ground state.", "Without spin–orbit coupling, a narrow gap in r²SCAN+rVV10 of a compound of Sb, Te, Hg or Tl can be too wide as well as too narrow."], "structure": {"cell": {"a": 5.747, "b": 5.952, "c": 7.972, "alpha": 66.98, "beta": 79.7, "gamma": 84.4}, "sites": [["Sr", "2i", 0.3224, 0.6337, 0.2281], ["Te", "2i", 0.2268, 0.9337, 0.6986], ["S", "1a", 0, 0, 0], ["S", "2i", 0.196, 0.5766, 0.6333], ["S", "2i", 0.4153, 0.1601, 0.1716]], "relaxed_in": "r²SCAN+rVV10", "starting_structure": "a calculated one from the Alexandria database"}, "values": {"sites": {"Sr": {"Vzz_1e21_V_per_m2": -2.14, "asymmetry": 0.74, "isotope": "87Sr", "quadrupole_coupling_size_MHz": 15.8, "highest_NQR_line_MHz": 2.52}, "Te": {"Vzz_1e21_V_per_m2": -63.5, "asymmetry": 0.45}, "S1": {"Vzz_1e21_V_per_m2": 26.5, "asymmetry": 0.04, "Vzz_axis": "towards a neighbouring Te", "isotope": "33S", "quadrupole_coupling_size_MHz": 44.5, "highest_NQR_line_MHz": 22.3}, "S2": {"Vzz_1e21_V_per_m2": 20.4, "asymmetry": 0.15, "Vzz_axis": "towards a neighbouring Te", "isotope": "33S", "quadrupole_coupling_size_MHz": 34.3, "highest_NQR_line_MHz": 17.2}, "S3": {"Vzz_1e21_V_per_m2": 22.3, "asymmetry": 0.15, "Vzz_axis": "towards a neighbouring Te", "isotope": "33S", "quadrupole_coupling_size_MHz": 37.5, "highest_NQR_line_MHz": 18.8}}}, "ground_state": {"method": "r²SCAN+rVV10", "program": "dft", "energy_above_hull_meV_per_atom": 86, "magnetic_order": "none"}, "notes_on_the_results": {"notes": ["By Löwdin's projections, S1's p orbital along the axis of Vzz holds 1.11 electrons, and the two across it 1.73 each on average; S2's p orbital along the axis of Vzz holds 1.20 electrons, and the two across it 1.74 each on average; S3's p orbital along the axis of Vzz holds 1.15 electrons, and the two across it 1.74 each on average. These counts move charge from anions to cations, so they compare only between sites with like neighbours, and to about 0.03 electron. In our tests such counts followed large changes of a gradient, but not always those of about 10%."]}, "run_times": {"this_property": ["r²SCAN+rVV10 single point with electric field gradients (9 atoms, 196 k-points): 11 s on 16 vCPUs (AMD EPYC).", "r²SCAN+rVV10 single point (9 atoms, 196 k-points): 14 s on 16 vCPUs (AMD EPYC).", "Together these used 6.7 vCPU-minutes."]}}